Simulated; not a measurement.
{"formula": "NiAu3Sn6", "space_group": "P2_1/c", "property": "Mössbauer parameters", "of": {"nucleus": "119Sn"}, "method": {"name": "r²SCAN", "program": "dft", "known_error": "In our tests its isomer shifts missed 27 measured ones by 0.12 mm/s on average, and its splittings were typically a quarter off, and too large for tin(II)."}, "notes": ["The parameters are for atoms at rest. Velocities are for the γ ray of 23.87 keV. The splitting has the sign of eQVzz, for the excited level's tabulated quadrupole moment Q of −132 mb (Stone, IAEA, INDC(NDS)-0833, 2021). A site's number counts its element's sites in the structure's order.", "The isomer shift is against CaSnO₃ or SnO₂, from the density at the nucleus by a straight line that is fitted to the measured shifts of 27 sites. How well it ranks similar crystals hasn't been tested.", "Spin–orbit coupling is left out, which can move the gradients at and beside Au and Sn. In our tests it moved some heavy elements' by next to nothing, and Bi's in Bi₂Se₃ by over half.", "The remaining notes are on the crystal's structure and ground state.", "r²SCAN puts grey tin, the reference for Sn, about 0.1 eV per atom too far below white tin, the metal (against the real difference in Mehl et al., arXiv:2010.07168). So a metal's formation energy can be about 0.1 eV too high for each Sn atom, as our fit to measured intermetallics also finds, with a wide scatter. That changes its energy above the hull only where elemental Sn is a competing phase."], "values": {"sites": {"Sn1": {"isomer_shift_mm_per_s": 2.34, "quadrupole_splitting_mm_per_s": 1.34, "Vzz_1e21_V_per_m2": -15.4, "asymmetry": 0.53, "Vzz_axis": "at 12° to its shortest bond (to Ni)"}, "Sn2": {"isomer_shift_mm_per_s": 2.43, "quadrupole_splitting_mm_per_s": 0.8, "Vzz_1e21_V_per_m2": -9.5, "asymmetry": 0.24, "Vzz_axis": "towards a neighbouring Ni"}, "Sn3": {"isomer_shift_mm_per_s": 2.33, "quadrupole_splitting_mm_per_s": -1.55, "Vzz_1e21_V_per_m2": 17.2, "asymmetry": 0.73, "Vzz_axis": "at 89° to its shortest bond (to Ni)"}}, "mean_isomer_shift_mm_per_s": 2.37}, "structure": {"cell": {"a": 7.132, "b": 6.531, "c": 11.731, "beta": 124.85}, "sites": [["Ni", "2a", 0, 0, 0], ["Au", "2d", 0.5, 0, 0.5], ["Au", "4e", 0.1948, 0.1756, 0.7137], ["Sn", "4e", 0.0875, 0.1684, 0.42], ["Sn", "4e", 0.243, 0.6316, 0.4081], ["Sn", "4e", 0.3919, 0.5559, 0.7328]], "relaxed_in": "r²SCAN", "starting_structure": "a calculated one from the Alexandria database"}, "ground_state": {"method": "r²SCAN", "program": "dft", "energy_above_hull_meV_per_atom": 62, "magnetic_order": "none"}, "notes_on_the_results": {"notes": ["By Löwdin's projections, Sn1's valence shell holds 1.63 s and 2.62 p electrons, of which the p orbital along the axis of Vzz holds 0.96 electrons, and the two across it 0.83 each on average; Sn2's valence shell holds 1.64 s and 2.57 p electrons, of which the p orbital along the axis of Vzz holds 0.91 electrons, and the two across it 0.83 each on average; Sn3's valence shell holds 1.64 s and 2.59 p electrons, of which the p orbital along the axis of Vzz holds 0.72 electrons, and the two across it 0.93 each on average. These counts move charge from anions to cations, so they compare only between sites with like neighbours, and to about 0.03 electron. In our tests such counts followed large changes of a gradient, but not always those of about 10%. In a few test crystals an s electron was worth about +3.6 mm/s of shift, and a p electron −0.4."]}, "run_times": {"this_property": ["r²SCAN single point with electric field gradients, 2 runs (20 atoms): 44 s (200 k-points) and 93 s (420 k-points) on 16 vCPUs (Intel Xeon).", "r²SCAN single point (20 atoms, 200 k-points): 77 s on 16 vCPUs (Intel Xeon).", "Together these used 57 vCPU-minutes."]}}